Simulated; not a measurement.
{"formula": "YPt6Ge", "space_group": "P4/mmm", "property": "optical response and colour of a metal", "method": {"name": "r²SCAN", "program": "dft", "known_error": "In our tests on 21 metals, its reflectance near 633 nm missed the measured one by 4 percentage points in the median, but by 19 to 28 in copper, TiN and AuAl₂, and in an earlier test by 38 in VN."}, "notes": ["The spectrum is that of independent particles, without local fields or spin–orbit coupling. The free electrons' damping isn't calculated, but taken as 0.1 eV. The transitions between bands are smeared by 0.1 eV, and their lifetimes, which would smooth peaks and dips, are left out.", "A reflectance is a flat surface's at normal incidence, and the colour is that of its mirror reflection in daylight. They and ε are means over polarisations. The film is free-standing and has that mean ε, and the sunlight is AM1.5G. The sphere is far smaller than the wavelength, and a value for a range is a mean over photon energy. The dip is the lowest clear local minimum from 390 to 750 nm, and its place is only rough.", "The lowest plasmon is taken as the first energy at which ε₁ rises through zero with an ε₂ under 2, or under 5 if that zero is sharp. The strongest peak of energy loss can lie far higher. Over 8 eV ε₁ often grazes zero, so the plasmon can be many eV wide, and another zero could have counted. Its energy hasn't been tested against measurement."], "values": {"unscreened_plasma_energy_of_free_electrons_eV": 3.7, "least_unscreened_plasma_energy_over_polarisations_eV": 3.56, "polarisation_of_plasmon_and_onset": "none, as they are those of the mean ε", "lowest_plasmon_eV": 13.17, "interband_onset_eV": null, "reflectance_percent": {"450 nm": 59, "550 nm": 56, "633 nm": 55, "650 nm": 55}, "permittivity_at_633_nm": {"ε1": 7.7, "ε2": 27}, "dip_in_reflectance": {"wavelength_nm": 510, "reflectance_percent": 54}, "interband_ε2": {"0.5 eV": 21, "0.75 eV": 25, "1 eV": 29, "1.25 eV": 31, "1.5 eV": 36, "2 eV": 27, "3 eV": 19, "5 eV": 9.2}, "colour_CIELAB": {"L*": 79, "a*": 1, "b*": -2, "C*": 2}, "sunlight_absorbed_by_an_opaque_piece_percent": 43, "daylight_through_a_10_nm_film_percent": 16, "width_of_hyperbolic_range_eV": 0.0, "absorption_of_a_small_sphere_in_water_um2_per_um3": {"400 to 700 nm": 10, "700 to 1350 nm": 3.3}, "mean_interband_ε2_from_800_to_2500_nm": 28}, "structure": {"cell": {"a": 4.036, "c": 7.96}, "sites": [["Y", "1a", 0, 0, 0], ["Pt", "1c", 0.5, 0.5, 0], ["Pt", "1d", 0.5, 0.5, 0.5], ["Pt", "4i", 0, 0.5, 0.2634], ["Ge", "1b", 0, 0, 0.5]], "relaxed_in": "r²SCAN", "starting_structure": "a calculated one from the Alexandria database"}, "ground_state": {"method": "r²SCAN", "program": "dft", "energy_above_hull_meV_per_atom": 107, "magnetic_order": "none"}, "notes_on_the_results": {"notes": ["The free electrons' plasma energy is 3.70 eV (3.6 across c and 4.0 along c). The mean ε₁ first rises through zero at 0.60 eV, but with an ε₂ of 27 that is too damped to count as a plasmon. The lowest zero that is sharp, or has little loss, is the plasmon at 13.17 eV.", "Up to 8 eV, the mean ε₂ of the transitions between bands has a local peak of 36 at 1.5 eV. It is already over 1 at 0.3 eV, the lowest energy that is looked at, so no onset is given. A clear window, in which it stays under 1 just above the plasmon, is looked for only where the plasmon lies under 5 eV.", "The absorption of a small sphere of it in water has no strong, clear peak between 0.5 and 5 eV, but rises to 54 μm² per μm³ by 5 eV. The sphere's plasmon needs ε₁ near −3.5 and a small ε₂.", "From 5.20 eV to 5.67 eV, ε₁ is negative for one polarisation and positive for another, and that is the widest of several such stretches. But to count as hyperbolic it has to be larger in size than ε₂ in both, and no such range is 0.05 eV wide. Within that stretch it comes nearest at 5.56 eV, where ε is −1.3 + 8.3i across c and 0.58 + 8.9i along c."]}, "run_times": {"this_property": ["r²SCAN single point with independent-particle optics (8 atoms, 486 k-points, 143 bands, k·p interpolation between the k-points): 2.2 min on 4 vCPUs (Intel Xeon)."]}}